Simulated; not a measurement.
{"material": "amorphous SiO₂/largely crystalline HfO₂ with an oxide layer of 75% Ta and 25% Y", "family": "dipole layers between amorphous silica and largely crystalline hafnia", "design": {"dopant": "Ta", "codopant": "Y", "share": 25}, "added_cations_1e14_per_cm2": {"Ta": 5.44, "Y": 1.81}, "method": "Learned potentials made this structure. NEP89 quenched the two films, and PET-MAD relaxed them, and then, with every mass set to 25 u, melted the middle of the stack at 5000 K, held it at 3200 K for 4.5 ps, cooled it to 1400 K in 9 ps and then to 100 K, and relaxed it. r²SCAN at 500 eV (PAW, Γ point, dipole correction) then relaxed it for up to 12 steps, towards 0.12 eV/Å. Atoms tagged 0 stayed where the potentials put them, and those tagged 2 moved as one body. The undoped stacks' and crystalline oxides' values were calculated beforehand in the DFT code, with the same PAW files. A threshold shift is the vacuum step of a blank, which is the same stack with a layer of HfO₂, less this stack's.", "check_against_measurements": "This method missed its check: for six elements, differences between mean shifts were 0.32 V off, where 0.25 was allowed and predicting no change gives 0.44. That supports a large change's direction, and not its size. The other quantities are unchecked. Measured with Y alone, in other stacks: −0.14 V for 0.1 nm of its oxide, and −0.22 V for 0.7 nm (Zheng et al., IEEE Transactions on Electron Devices, 2022).", "limits": "There is no silicon channel, gate metal or fixed charge, and the layer was put at the interface by hand. The potentials have no explicit long-range electrostatics. PET-MAD's energies favour large dipoles more than r²SCAN's do, so it probably exaggerates differences between layers. The slab's free faces can set its gap. The melt's height is fixed by an assumed volume for each oxide, which the added thickness mostly repeats.", "note": "This is one small glass. Its step scatters from glass to glass by 0.6 to 1.2 V, depending on the layer, so only the mean of many is a prediction. A state's shares are as the DFT code divides it among the atoms, and another division would give other shares.", "zero_of_the_shifts": "The blank only adds HfO₂ to HfO₂, which should shift nothing, yet its vacuum step lies 0.26 ± 0.05 V from that of the stack with no layer, for an unknown cause. So the zero of these shifts is unsure by about that much, and those from the blank were mostly more negative than the measured ones. This layer's mean shift is negative from the blank and positive from the stack with no layer, so the calculation doesn't show which way it moves a threshold.", "threshold_shift_of_all_cells_V": {"mean": -0.207, "standard_error": 0.069, "cells": 126, "mean_from_the_stack_with_no_layer": 0.056}, "r2SCAN": {"vacuum_step_hafnia_less_silica_eV": -0.958, "slab_gap_eV": 3.616, "highest_filled_state_shares": {"Si": 0.0, "O": 0.94, "Hf": 0.04, "Y": 0.0, "Ta": 0.01}, "lowest_empty_state_shares": {"Si": 0.0, "O": 0.33, "Hf": 0.04, "Y": 0.0, "Ta": 0.63}, "threshold_shift_V": -1.017, "largest_force_left_eV_per_angstrom": 0.115, "dopants": {"Ta": {"effective_coordination_number": 5.05, "oxygen_bond_angstrom": 1.943, "share_of_its_oxygens_on_Si": 0.22, "share_of_its_oxygens_on_Hf": 0.48}, "Y": {"effective_coordination_number": 4.69, "oxygen_bond_angstrom": 2.241, "share_of_its_oxygens_on_Si": 0.27, "share_of_its_oxygens_on_Hf": 0.55}}, "Si_O_Si_bridges": 44, "oxygens_on_one_Si": 8, "O_O_bonds": 0}, "structure_from_the_learned_potentials": {"cell_angstrom": [10.5, 10.5, 30.0], "elements": "Si Si O O O Si O Si Si O O Si O O Si O O O O O O Si O O Si Si Si Si O O O Si O O O O Si O Si O O O O O Si O O O Si O O Si O Si O O Si O O O Si O Si O O O O O Si O Si O O O O Hf O Hf O Hf O O Hf O Hf Hf O O Hf O O O Hf O Hf O Hf O O O Hf O Hf O Hf Hf O Hf O O O O O O O O O O O O Hf O O O O Hf Hf O O Hf O O O Hf Hf Hf O Hf O O Hf O O O Y O O O Ta O O Ta O O Ta O O Ta Y O O O O O O O Ta O O Ta", "tags": "01101100010001111011011010111101100111011111110010010011101000001100010021211111222212222112121221111122111221211121212122121212122221222111221111111111111111111111111111", "positions_angstrom": [[5.265, 9.789, 6.399], [7.618, 5.713, 9.451], [9.64, 7.87, 14.905], [4.364, 3.748, 6.804], [8.67, 5.165, 10.564], [10.414, 6.461, 14.695], [2.082, 4.79, 7.454], [4.171, 7.804, 8.412], [0.012, 1.104, 7.126], [3.642, 2.922, 13.081], [4.382, 6.175, 8.131], [0.307, 8.926, 6.134], [2.952, 1.602, 7.609], [10.063, 3.054, 14.023], [7.862, 8.099, 10.978], [6.71, 9.241, 10.921], [2.001, 8.403, 11.445], [5.263, 8.869, 7.776], [0.213, 3.917, 11.587], [8.87, 1.953, 11.942], [6.665, 4.502, 8.924], [2.735, 9.879, 11.456], [1.822, 2.931, 9.342], [0.81, 10.486, 6.237], [10.223, 2.654, 12.462], [8.231, 9.89, 6.371], [9.119, 8.829, 13.688], [5.222, 8.653, 11.194], [0.589, 6.694, 13.228], [0.847, 1.534, 12.419], [0.596, 0.721, 8.624], [7.374, 2.399, 12.398], [9.279, 5.324, 14.817], [3.448, 6.298, 5.763], [4.139, 8.991, 5.473], [7.609, 3.673, 13.438], [0.96, 0.33, 13.495], [6.715, 2.819, 10.986], [2.056, 1.378, 8.942], [4.357, 9.954, 11.619], [9.126, 8.313, 9.98], [1.005, 0.66, 15.03], [6.934, 6.858, 10.4], [3.451, 4.433, 18.786], [10.256, 4.965, 10.461], [2.685, 5.829, 12.086], [1.498, 8.148, 5.343], [10.365, 4.466, 8.93], [8.742, 3.796, 14.622], [6.758, 9.815, 5.712], [2.825, 8.132, 7.554], [5.821, 3.461, 9.845], [8.307, 6.558, 8.223], [2.994, 7.885, 5.946], [4.311, 8.029, 9.984], [2.513, 0.386, 10.18], [1.485, 6.899, 11.887], [8.932, 0.849, 6.762], [8.459, 7.976, 12.472], [9.318, 9.075, 5.445], [3.603, 5.219, 7.024], [0.397, 2.699, 7.015], [4.455, 2.186, 7.41], [5.073, 0.924, 6.573], [4.692, 4.289, 10.67], [0.603, 6.332, 10.643], [5.297, 2.321, 8.809], [10.45, 8.149, 7.552], [1.056, 3.74, 8.124], [2.457, 10.372, 12.999], [9.045, 8.014, 8.382], [8.076, 9.159, 7.804], [2.038, 5.668, 24.597], [2.292, 2.479, 17.326], [9.033, 5.668, 24.594], [9.18, 8.599, 19.016], [2.002, 9.037, 17.02], [3.627, 5.718, 20.423], [8.018, 7.455, 17.472], [7.328, 0.683, 20.51], [9.026, 2.859, 24.653], [2.032, 0.418, 24.603], [0.284, 1.71, 24.231], [0.288, 0.456, 22.648], [9.045, 3.2, 19.402], [9.04, 9.547, 23.134], [9.038, 0.419, 24.605], [0.284, 3.182, 22.845], [3.785, 6.958, 24.229], [3.034, 7.682, 14.537], [5.558, 9.764, 20.996], [5.535, 8.108, 24.657], [7.25, 5.618, 20.439], [5.531, 0.417, 24.59], [2.1, 8.438, 19.405], [7.293, 0.451, 22.647], [2.036, 4.295, 23.126], [9.016, 4.523, 21.038], [1.893, 6.966, 20.799], [2.217, 1.788, 20.375], [6.737, 2.184, 16.975], [5.651, 1.758, 20.737], [9.031, 4.293, 23.128], [7.271, 5.704, 22.647], [0.136, 5.99, 20.475], [4.104, 3.377, 17.052], [10.33, 9.721, 13.111], [5.528, 4.298, 23.13], [2.038, 2.86, 24.654], [8.756, 7.027, 20.361], [2.035, 8.11, 24.655], [7.652, 4.519, 18.874], [0.303, 7.39, 18.959], [6.484, 1.292, 13.08], [7.29, 8.428, 22.845], [9.062, 1.831, 20.909], [5.53, 5.666, 24.608], [2.05, 9.803, 21.031], [3.773, 0.449, 22.642], [6.068, 6.747, 19.069], [5.536, 9.539, 23.126], [5.528, 2.858, 24.654], [4.136, 7.704, 20.239], [3.786, 8.424, 22.837], [0.131, 1.929, 18.83], [3.78, 1.708, 24.223], [1.781, 3.316, 19.133], [3.782, 3.172, 22.829], [5.428, 4.864, 20.99], [7.284, 6.957, 24.231], [0.288, 8.428, 22.835], [0.29, 5.705, 22.642], [7.278, 3.178, 22.835], [0.326, 0.643, 20.568], [0.288, 6.962, 24.225], [2.037, 9.546, 23.128], [3.79, 5.701, 22.646], [3.981, 0.775, 20.604], [5.068, 2.324, 15.618], [5.09, 2.258, 18.195], [7.281, 1.712, 24.226], [9.04, 8.108, 24.657], [2.866, 6.886, 18.216], [6.71, 7.304, 15.346], [0.761, 0.493, 17.089], [7.222, 9.497, 19.234], [8.258, 3.108, 15.992], [5.707, 8.537, 17.339], [5.396, 8.734, 19.244], [1.988, 4.477, 20.95], [4.964, 5.431, 13.761], [2.539, 7.368, 16.409], [4.439, 6.653, 16.223], [1.048, 6.296, 15.864], [7.548, 9.137, 16.289], [0.501, 9.849, 19.03], [3.886, 9.94, 18.998], [4.035, 4.575, 12.445], [4.632, 0.961, 13.91], [9.182, 9.778, 20.859], [9.172, 9.706, 17.152], [5.201, 7.607, 12.413], [0.159, 4.528, 19.025], [7.743, 1.747, 18.724], [8.008, 9.659, 14.504], [5.115, 9.351, 14.545], [4.936, 7.548, 14.326], [6.751, 0.286, 16.544], [5.885, 4.64, 16.917], [6.264, 6.464, 17.104]]}, "structure_after_r2SCAN": {"cell_angstrom": [10.5, 10.5, 30.0], "elements": "Si Si O O O Si O Si Si O O Si O O Si O O O O O O Si O O Si Si Si Si O O O Si O O O O Si O Si O O O O O Si O O O Si O O Si O Si O O Si O O O Si O Si O O O O O Si O Si O O O O Hf O Hf O Hf O O Hf O Hf Hf O O Hf O O O Hf O Hf O Hf O O O Hf O Hf O Hf Hf O Hf O O O O O O O O O O O O Hf O O O O Hf Hf O O Hf O O O Hf Hf Hf O Hf O O Hf O O O Y O O O Ta O O Ta O O Ta O O Ta Y O O O O O O O Ta O O Ta", "tags": "01101100010001111011011010111101100111011111110010010011101000001100010021211111222212222112121221111122111221211121212122121212122221222111221111111111111111111111111111", "positions_angstrom": [[5.265, 9.789, 6.399], [7.588, 5.733, 9.442], [9.593, 8.039, 14.821], [4.364, 3.748, 6.804], [8.632, 5.187, 10.554], [10.271, 6.592, 14.602], [2.082, 4.79, 7.454], [4.171, 7.804, 8.412], [0.012, 1.104, 7.126], [3.545, 3.026, 13.002], [4.382, 6.175, 8.131], [0.307, 8.926, 6.134], [2.952, 1.602, 7.609], [9.954, 3.25, 14.052], [7.79, 8.155, 10.932], [6.636, 9.299, 10.819], [1.924, 8.454, 11.42], [5.263, 8.869, 7.776], [0.168, 4.026, 11.605], [8.801, 2.063, 12.022], [6.665, 4.502, 8.924], [2.663, 9.914, 11.464], [1.825, 2.932, 9.337], [0.81, 10.486, 6.237], [10.149, 2.798, 12.508], [8.231, 9.89, 6.371], [8.982, 8.969, 13.634], [5.163, 8.727, 11.168], [0.447, 6.745, 13.128], [0.781, 1.69, 12.437], [0.596, 0.721, 8.624], [7.29, 2.501, 12.425], [9.084, 5.517, 14.763], [3.448, 6.298, 5.763], [4.139, 8.991, 5.473], [7.489, 3.82, 13.406], [0.825, 0.428, 13.439], [6.674, 2.839, 10.977], [2.056, 1.378, 8.942], [4.282, 9.993, 11.648], [9.086, 8.34, 9.975], [0.81, 0.756, 14.972], [6.891, 6.888, 10.364], [3.133, 4.608, 18.715], [10.218, 5.017, 10.434], [2.593, 5.891, 12.023], [1.498, 8.148, 5.343], [10.365, 4.466, 8.93], [8.597, 3.973, 14.606], [6.758, 9.815, 5.712], [2.825, 8.132, 7.554], [5.791, 3.485, 9.836], [8.307, 6.558, 8.223], [2.994, 7.885, 5.946], [4.252, 8.075, 9.977], [2.501, 0.407, 10.179], [1.391, 6.953, 11.827], [8.932, 0.849, 6.762], [8.33, 8.072, 12.446], [9.318, 9.075, 5.445], [3.603, 5.219, 7.024], [0.397, 2.699, 7.015], [4.455, 2.186, 7.41], [5.073, 0.924, 6.573], [4.671, 4.349, 10.632], [0.543, 6.402, 10.556], [5.297, 2.321, 8.809], [10.45, 8.149, 7.552], [1.056, 3.74, 8.124], [2.324, 10.439, 12.975], [9.045, 8.014, 8.382], [8.076, 9.159, 7.804], [1.712, 5.807, 24.526], [2.019, 2.626, 17.272], [8.708, 5.807, 24.522], [8.874, 8.758, 18.932], [1.706, 9.208, 16.874], [3.318, 5.859, 20.376], [7.752, 7.662, 17.419], [7.008, 0.842, 20.431], [8.701, 2.997, 24.582], [1.706, 0.556, 24.532], [-0.041, 1.848, 24.16], [-0.037, 0.595, 22.576], [8.744, 3.352, 19.322], [8.714, 9.686, 23.062], [8.712, 0.558, 24.534], [-0.042, 3.321, 22.774], [3.46, 7.096, 24.158], [2.871, 7.822, 14.427], [5.234, 9.88, 20.923], [5.209, 8.246, 24.585], [6.941, 5.758, 20.366], [5.205, 0.556, 24.518], [1.787, 8.571, 19.326], [6.967, 0.589, 22.576], [1.71, 4.434, 23.055], [8.695, 4.667, 20.962], [1.579, 7.101, 20.717], [1.905, 1.932, 20.307], [6.468, 2.423, 16.902], [5.308, 1.872, 20.648], [8.705, 4.432, 23.056], [6.946, 5.843, 22.576], [-0.188, 6.139, 20.4], [3.808, 3.569, 16.991], [10.164, 9.874, 13.004], [5.203, 4.436, 23.059], [1.712, 2.999, 24.583], [8.437, 7.175, 20.274], [1.71, 8.249, 24.584], [7.351, 4.68, 18.786], [-0.008, 7.547, 18.894], [6.377, 1.427, 13.133], [6.964, 8.567, 22.773], [8.746, 1.983, 20.834], [5.205, 5.804, 24.537], [1.735, 9.94, 20.958], [3.448, 0.587, 22.571], [5.787, 6.912, 18.999], [5.21, 9.678, 23.055], [5.202, 2.997, 24.583], [3.833, 7.828, 20.174], [3.461, 8.563, 22.765], [-0.168, 2.09, 18.767], [3.455, 1.847, 24.152], [1.478, 3.473, 19.071], [3.457, 3.311, 22.757], [5.119, 5.011, 20.915], [6.959, 7.096, 24.16], [-0.037, 8.567, 22.763], [-0.036, 5.844, 22.571], [6.952, 3.317, 22.764], [0.01, 0.787, 20.495], [-0.038, 7.1, 24.154], [1.711, 9.685, 23.057], [3.464, 5.84, 22.574], [3.64, 0.883, 20.539], [4.787, 2.526, 15.56], [4.833, 2.494, 18.123], [6.955, 1.85, 24.154], [8.715, 8.246, 24.586], [2.594, 7.078, 18.113], [6.516, 7.437, 15.303], [0.481, 0.668, 17.021], [6.906, 9.665, 19.168], [8.082, 3.305, 15.978], [5.442, 8.716, 17.273], [5.077, 8.88, 19.173], [1.674, 4.613, 20.882], [4.824, 5.545, 13.744], [2.32, 7.562, 16.304], [4.217, 6.819, 16.172], [0.91, 6.394, 15.755], [7.245, 9.347, 16.214], [0.216, 10.009, 18.94], [3.557, 10.072, 18.914], [3.968, 4.669, 12.391], [4.502, 1.096, 13.916], [8.876, 9.928, 20.776], [8.859, 9.905, 17.089], [5.177, 7.683, 12.384], [-0.144, 4.687, 18.956], [7.433, 1.908, 18.648], [7.85, 9.772, 14.446], [4.99, 9.459, 14.513], [4.779, 7.65, 14.269], [6.477, 0.525, 16.398], [5.645, 4.798, 16.813], [6.026, 6.619, 17.053]]}, "run_times": ["melt and quench of 2 cells with the learned potential PET-MAD, 64 runs (170 atoms): 2,291 to 6,774 s each on 4 vCPUs (AMD EPYC, Intel Xeon).", "r²SCAN relaxation, 128 runs (170 atoms): 118 to 1,296 s each on 16 vCPUs (AMD EPYC, Intel Xeon).", "HSE06 single point, 4 runs (170 atoms): 442 to 1,157 s each on 16 vCPUs (AMD EPYC)."]}